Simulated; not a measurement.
{"formula": "Mn3Ga2Al", "space_group": "Cmmm", "property": "magnetocrystalline anisotropy and orbital moments", "method": {"name": "r²SCAN with spin–orbit coupling, in the projected form, by second variation, summed by tetrahedra", "program": "dft", "known_error": "On 20 ferromagnetic metals in our tests, given their measured structures and orders, it had the measured easy direction for 16 and the anisotropy constant within a factor of two for 10, but another order can reverse its sign. r²SCAN has no unique form for spins that can tilt. On 60 random magnets with small cells, in the DFT code but with smearing, older PAW data and coarser k-meshes, the spin–orbit part in its multicollinear form, which we trust less, differed from the projected form's by a median of 21%, and had the other sign for 6. In the projected form, second variation came within 10% of self-consistent runs for 56 of the 58 of those that had both."}, "notes": ["The anisotropy is for 0 K, and includes the dipolar energy. We haven't tested the orbital moments against measurements.", "The remaining notes are on the crystal's structure and ground state.", "r²SCAN can give a metal moments that are too large, or that the real one lacks, and can choose the wrong order.", "r²SCAN's large moments on Mn made several metals' volumes over 5% too large in our tests."], "caution": "The crystal's structure or ground state is in some doubt; see the notes after the results.", "structure": {"cell": {"a": 3.924, "b": 11.778, "c": 3.641}, "sites": [["Mn", "2a", 0, 0, 0], ["Mn", "4i", 0, 0.3328, 0], ["Ga", "4j", 0, 0.1646, 0.5], ["Al", "2c", 0.5, 0, 0.5]], "relaxed_in": "r²SCAN", "starting_structure": "a calculated one from the Alexandria database"}, "values": {"anisotropy_constant_MJ_per_m3": 0.016, "anisotropy_energy_meV_per_magnetic_atom": 0.0028, "easy_axis": "b", "hard_axis": "c", "direction_is_clear_of_the_k_point_error": false, "orbital_moments_μB": {"spins along b": {"Mn1": 0.011, "Mn2": 0.011}, "spins along a": {"Mn1": 0.01, "Mn2": 0.011}}}, "ground_state": {"method": "r²SCAN", "program": "dft", "energy_above_hull_meV_per_atom": 0, "magnetic_order": "antiferromagnetic"}, "notes_on_the_results": {"notes": ["In the calculated order, spins are parallel out to 2.78 Å, and opposed in all of the Mn1–Mn1 pairs at 3.64 Å and in all of the Mn2–Mn2 pairs at 3.64 Å. An element's sites are numbered as they come in the structure. The real crystal's pattern can be another.", "Spin–orbit coupling is added to the collinear state by second variation. In r²SCAN the spin moments within atomic spheres are Mn1 ±3.30, Mn2 ±3.37 μB.", "The easiest direction comes out as b. Spins along a cost 0.0028 meV per magnetic atom more, and along c, the hardest, 0.0798. The barrier between the first two is K = 0.016 MJ/m³, to within about 0.012 from the k-points and how they are summed. K is too near its error, so which direction is easier isn't settled.", "In meV per magnetic atom, the energy along a less that along b is made of +0.0026 from spin–orbit coupling in second variation with smearing, +0.0002 from removing the smearing and +0.0000 from the dipolar fields between the atoms (without a sample's shape). Half the change in each element's spin–orbit energy is Mn +0.0011, Ga +0.0018, Al −0.0003. That splits what two elements cause together equally between them, and would add up to the first part if second order were exact.", "Orbital moments are means over a site's atoms, projected on orthogonalised (Löwdin) atomic orbitals, in second variation, and positive where parallel to the atom's spin.", "The dipolar part is summed over the spin density of the run without spin–orbit coupling. It leaves out each atom's field on itself, taking an atom to be all the points that lie nearest to it.", "In its projected form, r²SCAN sees the spin density only along the direction that is being tested, so a tilt of the spins away from that direction has no exchange field.", "The finest k-mesh has 2,400 points. The directions' energies are summed on it by tetrahedra, which have no smearing but converge more slowly with the k-mesh. The density, the spin and orbital moments and the elements' shares have a Gaussian smearing of 0.1 eV. The PAW data and the cutoff, of 528 eV, are the defaults of the DFT code.", "The remaining notes are on the crystal's structure and ground state.", "Against the structure on which the magnetic orders were first compared, the lowest one's relaxation strains the crystal by up to 3.3%."]}, "run_times": {"this_property": ["r²SCAN single point (12 atoms, 300 k-points, spin-polarised): 40 s on 4 vCPUs (Intel Xeon).", "NumPy and SciPy, dipolar sum over the spin density: 9 s on 4 vCPUs (Intel Xeon).", "r²SCAN single point with force-theorem magnetic anisotropy, continued from the converged state (12 atoms, 300 k-points, 2,400-point k-mesh for the non-self-consistent bands, spin-polarised): 14 min on 4 vCPUs (Intel Xeon).", "Together these used 58 vCPU-minutes."]}}